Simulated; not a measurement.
{"formula": "Mg2Pd3O8", "space_group": "C2/m", "property": "refractive index and optical absorption", "method": {"name": "r²SCAN by independent particles, moved to HSE06's gap, without excitons, local fields, phonons or spin–orbit coupling", "program": "dft", "known_error": "In our tests on 54 crystals with direct gaps over 1.2 eV, it missed the refractive index measured below the gap by 3% on average, while Abbe numbers were about a quarter too high, and absorption near the edge was often only half the measured."}, "notes": ["If this gap lies between the filled and the empty d levels of Pd, excitations within that shell can absorb light far below it.", "The onsets share the error of HSE06's gap. We have no test on such crystals, and in our tests on nine compounds of Pd, Pt or Ir without moments, none an oxide, fluoride or chloride, HSE06 missed the measured gap by 0.3 eV on average, either way.", "Coordinates of k are in the reciprocal axes of the conventional cell.", "The remaining notes are on the crystal's structure and ground state.", "In our tests on compounds of Rh, Ir, Pd, Pt or Au with oxygen or a halogen, the gap in r²SCAN was typically 30 to 50% narrower than HSE06's, which may itself be too wide."], "structure": {"cell": {"a": 9.783, "b": 5.93, "c": 5.168, "beta": 101.35}, "sites": [["Mg", "4i", 0.294, 0, 0.9124], ["Pd", "2a", 0, 0, 0], ["Pd", "4h", 0, 0.252, 0.5], ["O", "4i", 0.1061, 0, 0.3696], ["O", "4i", 0.3928, 0, 0.6151], ["O", "8j", 0.122, 0.228, 0.8628]], "relaxed_in": "r²SCAN", "starting_structure": "a calculated one from the Alexandria database"}, "values": {"refractive_index_at_long_wavelengths": 2.53, "electronic_permittivity": 6.38, "refractive_index_at_589_nm": 2.72, "refractive_index_at_589_nm_by_polarisation": {"along a": 2.57, "along b": 2.75, "perpendicular to the ab plane": 2.84}, "birefringence_at_long_wavelengths": 0.221, "birefringence_at_589_nm": 0.264, "abbe_number": 8.8, "onset_of_direct_absorption_at_1_per_μm_eV": 2.89, "onset_above_band_gap_eV": 0.18, "onset_of_direct_absorption_at_10_per_μm_eV": 3.19, "direct_absorption_at_589_nm_per_μm": 0, "efficiency_of_an_ideal_solar_cell_0.5_μm_thick_by_direct_absorption_percent": 5.5}, "ground_state": {"method": "r²SCAN", "program": "dft", "energy_above_hull_meV_per_atom": 32, "magnetic_order": "none"}, "notes_on_the_results": {"notes": ["Every transition is moved up by 1.31 eV, which makes the least direct gap 2.87 eV, as in HSE06. The band gap in HSE06 is 2.71 eV, and without phonons nothing is absorbed between the two.", "The transition across r²SCAN's least direct gap, at a point near k = (0.62, 0, −0.45), is weak: its Kane energy 2|p|²/m is 0.14 eV, as a mean over polarisations. No transition at that point up to 3.0 eV higher has a mean Kane energy of 1 eV.", "Some polarisation reaches 1 per μm at 2.87 eV, and at 2.96 eV all of them do, a spread of 0.10 eV. The first polarisation lies at 35° from a and the last at 24° from c, 90° apart.", "Up to 10 eV, the mean ε₂, smoothed, has a peak of 11 at 5.5 eV.", "Sunlight (AM1.5G) offers 3.9 mA/cm² above the band gap of 2.71 eV, of which a film 500 nm thick on a mirror, with no reflection at its front, absorbs 2.5 by direct transitions. With only the radiative loss of a perfect absorber with that gap, a film's efficiency would be 5.5%."]}, "run_times": {"this_property": ["HSE06 single point with band energies (13 atoms, 135 k-points, bands at 10 k-points): 29 s on 16 vCPUs (AMD EPYC).", "r²SCAN single point with independent-particle optics, 2 runs (13 atoms, 135 k-points): 19 s (1 k-point for the optics, 34 empty bands) and 6.4 min (50 empty bands) on 4 vCPUs (AMD EPYC).", "Together these used 35 vCPU-minutes."]}}